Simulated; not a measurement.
{"formula": "Ba3AlP3", "space_group": "Cmce", "property": "infrared spectrum", "method": {"name": "r²SCAN+rVV10, from the harmonic vibrations at Γ and the Born charges, with the response to a field in r²SCAN", "program": "dft", "known_error": "In our tests of r²SCAN on 200 measured infrared and Raman lines of 41 crystals, half of the frequencies were within 1.6% and nine in ten within 7%, soft ones worst, but no intensity was compared with a measurement."}, "notes": ["By symmetry, the optical modes are 11Ag + 10B1g + 10B2g + 11B3g, seen in Raman spectra alone; 11B1u + 11B2u + 8B3u, seen in infrared spectra alone; and 9Au, seen in neither.", "Only a few kinds of bond are examined in naming a mode's motion, so it may also stretch others.", "The lines are at their harmonic, transverse frequencies. Stability away from Γ wasn't calculated. Intensities are areas, averaged over directions and for a mole of the formula as it's written. A relative one has the largest as 100, and is null where symmetry forbids the line. Brackets give the direction of the field that is absorbed. Only the main shares of the kinetic energy are given."], "caution": "Some of these results are doubtful; see the notes after them.", "values": {"infrared_active_lines": 30, "strongest_line_cm-1": 134, "its_intensity_km_per_mol": 704, "total_intensity_km_per_mol": 4161, "highest_polar_longitudinal_frequency_cm-1": 410, "lines": [{"frequency_cm-1": 35, "symmetry": "Au", "relative_intensity": null, "raman_active": false, "kinetic_energy": "Ba 76%, P 19%"}, {"frequency_cm-1": 37, "symmetry": "B1g", "relative_intensity": null, "raman_active": true, "kinetic_energy": "Ba 82%, P 15%"}, {"frequency_cm-1": 38, "symmetry": "B1u (∥ c)", "relative_intensity": 0, "raman_active": false, "kinetic_energy": "Ba 72%, P 22%"}, {"frequency_cm-1": 44, "symmetry": "B2g", "relative_intensity": null, "raman_active": true, "kinetic_energy": "Ba 80%, P 18%"}, {"frequency_cm-1": 55, "symmetry": "Ag", "relative_intensity": null, "raman_active": true, "kinetic_energy": "Ba 93%"}, {"frequency_cm-1": 55, "symmetry": "B2u (∥ b)", "relative_intensity": 2, "raman_active": false, "kinetic_energy": "Ba 93%"}, {"frequency_cm-1": 56, "symmetry": "B1u (∥ c)", "relative_intensity": 0, "raman_active": false, "kinetic_energy": "Ba 96%"}, {"frequency_cm-1": 56, "symmetry": "B1g", "relative_intensity": null, "raman_active": true, "kinetic_energy": "Ba 97%"}, {"frequency_cm-1": 65, "symmetry": "B2g", "relative_intensity": null, "raman_active": true, "kinetic_energy": "Ba 94%"}, {"frequency_cm-1": 66, "symmetry": "B3g", "relative_intensity": null, "raman_active": true, "kinetic_energy": "Ba 97%"}, {"frequency_cm-1": 67, "symmetry": "B1u (∥ c)", "relative_intensity": 2, "raman_active": false, "kinetic_energy": "Ba 95%"}, {"frequency_cm-1": 69, "symmetry": "Au", "relative_intensity": null, "raman_active": false, "kinetic_energy": "Ba 96%"}, {"frequency_cm-1": 70, "symmetry": "B2u (∥ b)", "relative_intensity": 1, "raman_active": false, "kinetic_energy": "Ba 97%"}, {"frequency_cm-1": 71, "symmetry": "Ag", "relative_intensity": null, "raman_active": true, "kinetic_energy": "Ba 83%, P 16%"}, {"frequency_cm-1": 72, "symmetry": "B2g", "relative_intensity": null, "raman_active": true, "kinetic_energy": "Ba 89%"}, {"frequency_cm-1": 72, "symmetry": "B3u (∥ a)", "relative_intensity": 3, "raman_active": false, "kinetic_energy": "Ba 94%"}, {"frequency_cm-1": 74, "symmetry": "B3g", "relative_intensity": null, "raman_active": true, "kinetic_energy": "Ba 98%"}, {"frequency_cm-1": 77, "symmetry": "B1g", "relative_intensity": null, "raman_active": true, "kinetic_energy": "Ba 94%"}, {"frequency_cm-1": 78, "symmetry": "B3u (∥ a)", "relative_intensity": 0, "raman_active": false, "kinetic_energy": "Ba 95%"}, {"frequency_cm-1": 79, "symmetry": "Ag", "relative_intensity": null, "raman_active": true, "kinetic_energy": "Ba 99%"}, {"frequency_cm-1": 85, "symmetry": "B1u (∥ c)", "relative_intensity": 0, "raman_active": false, "kinetic_energy": "Ba 92%"}, {"frequency_cm-1": 85, "symmetry": "B2g", "relative_intensity": null, "raman_active": true, "kinetic_energy": "Ba 90%"}, {"frequency_cm-1": 87, "symmetry": "B3g", "relative_intensity": null, "raman_active": true, "kinetic_energy": "Ba 97%"}, {"frequency_cm-1": 87, "symmetry": "B2u (∥ b)", "relative_intensity": 0, "raman_active": false, "kinetic_energy": "Ba 95%"}, {"frequency_cm-1": 87, "symmetry": "Au", "relative_intensity": null, "raman_active": false, "kinetic_energy": "Ba 95%"}, {"frequency_cm-1": 90, "symmetry": "B2u (∥ b)", "relative_intensity": 0, "raman_active": false, "kinetic_energy": "Ba 91%"}, {"frequency_cm-1": 93, "symmetry": "Ag", "relative_intensity": null, "raman_active": true, "kinetic_energy": "Ba 98%"}, {"frequency_cm-1": 95, "symmetry": "B1g", "relative_intensity": null, "raman_active": true, "kinetic_energy": "Ba 85%"}, {"frequency_cm-1": 99, "symmetry": "Au", "relative_intensity": null, "raman_active": false, "kinetic_energy": "Ba 98%"}, {"frequency_cm-1": 101, "symmetry": "B3g", "relative_intensity": null, "raman_active": true, "kinetic_energy": "Ba 98%"}, {"frequency_cm-1": 102, "symmetry": "B3u (∥ a)", "relative_intensity": 12, "raman_active": false, "kinetic_energy": "Ba 94%"}, {"frequency_cm-1": 103, "symmetry": "Ag", "relative_intensity": null, "raman_active": true, "kinetic_energy": "Ba 98%"}, {"frequency_cm-1": 104, "symmetry": "B3g", "relative_intensity": null, "raman_active": true, "kinetic_energy": "Ba 98%"}, {"frequency_cm-1": 131, "symmetry": "B3u (∥ a)", "relative_intensity": 61, "raman_active": false, "kinetic_energy": "P 53%, Ba 29%, Al 18%", "motion": "shifts Al₂P₆ groups"}, {"frequency_cm-1": 134, "symmetry": "B2u (∥ b)", "relative_intensity": 100, "raman_active": false, "kinetic_energy": "P 69%, Ba 25%", "motion": "shifts Al₂P₆ groups"}, {"frequency_cm-1": 135, "symmetry": "B1g", "relative_intensity": null, "raman_active": true, "kinetic_energy": "P 71%, Ba 25%", "motion": "turns Al₂P₆ groups"}, {"frequency_cm-1": 136, "symmetry": "B2g", "relative_intensity": null, "raman_active": true, "kinetic_energy": "P 74%, Ba 23%", "motion": "turns Al₂P₆ groups"}, {"frequency_cm-1": 136, "symmetry": "B1u (∥ c)", "relative_intensity": 63, "raman_active": false, "kinetic_energy": "P 71%, Ba 25%"}, {"frequency_cm-1": 137, "symmetry": "Ag", "relative_intensity": null, "raman_active": true, "kinetic_energy": "P 80%, Ba 20%", "motion": "turns Al₂P₆ groups"}, {"frequency_cm-1": 139, "symmetry": "Au", "relative_intensity": null, "raman_active": false, "kinetic_energy": "P 52%, Ba 29%, Al 18%", "motion": "shifts Al₂P₆ groups"}, {"frequency_cm-1": 145, "symmetry": "B3g", "relative_intensity": null, "raman_active": true, "kinetic_energy": "P 95%", "motion": "turns Al₂P₆ groups"}, {"frequency_cm-1": 150, "symmetry": "B1u (∥ c)", "relative_intensity": 34, "raman_active": false, "kinetic_energy": "P 59%, Ba 32%", "motion": "shifts Al₂P₆ groups"}, {"frequency_cm-1": 152, "symmetry": "B3u (∥ a)", "relative_intensity": 1, "raman_active": false, "kinetic_energy": "P 91%", "motion": "bends Al₂P₆ groups"}, {"frequency_cm-1": 153, "symmetry": "B2g", "relative_intensity": null, "raman_active": true, "kinetic_energy": "P 71%, Ba 20%", "motion": "turns Al₂P₆ groups"}, {"frequency_cm-1": 157, "symmetry": "B1g", "relative_intensity": null, "raman_active": true, "kinetic_energy": "P 76%", "motion": "turns Al₂P₆ groups"}, {"frequency_cm-1": 163, "symmetry": "Au", "relative_intensity": null, "raman_active": false, "kinetic_energy": "P 99%", "motion": "bends Al₂P₆ groups"}, {"frequency_cm-1": 163, "symmetry": "B2u (∥ b)", "relative_intensity": 5, "raman_active": false, "kinetic_energy": "P 96%", "motion": "bends Al₂P₆ groups"}, {"frequency_cm-1": 166, "symmetry": "B1u (∥ c)", "relative_intensity": 0, "raman_active": false, "kinetic_energy": "P 95%", "motion": "bends Al₂P₆ groups"}, {"frequency_cm-1": 173, "symmetry": "B2u (∥ b)", "relative_intensity": 4, "raman_active": false, "kinetic_energy": "P 60%, Al 29%", "motion": "shifts Al₂P₆ groups"}, {"frequency_cm-1": 180, "symmetry": "Ag", "relative_intensity": null, "raman_active": true, "kinetic_energy": "P 94%", "motion": "bends Al₂P₆ groups"}, {"frequency_cm-1": 193, "symmetry": "B2u (∥ b)", "relative_intensity": 5, "raman_active": false, "kinetic_energy": "P 82%", "motion": "bends Al₂P₆ groups"}, {"frequency_cm-1": 194, "symmetry": "B3g", "relative_intensity": null, "raman_active": true, "kinetic_energy": "P 98%", "motion": "bends Al₂P₆ groups"}, {"frequency_cm-1": 197, "symmetry": "B1u (∥ c)", "relative_intensity": 0, "raman_active": false, "kinetic_energy": "P 75%, Al 22%", "motion": "bends Al₂P₆ groups"}, {"frequency_cm-1": 200, "symmetry": "B3g", "relative_intensity": null, "raman_active": true, "kinetic_energy": "P 83%", "motion": "bends Al₂P₆ groups"}, {"frequency_cm-1": 201, "symmetry": "Au", "relative_intensity": null, "raman_active": false, "kinetic_energy": "P 92%", "motion": "bends Al₂P₆ groups"}, {"frequency_cm-1": 201, "symmetry": "B2g", "relative_intensity": null, "raman_active": true, "kinetic_energy": "P 71%, Al 26%", "motion": "bends Al₂P₆ groups"}, {"frequency_cm-1": 202, "symmetry": "B3u (∥ a)", "relative_intensity": 34, "raman_active": false, "kinetic_energy": "P 93%", "motion": "bends Al₂P₆ groups"}, {"frequency_cm-1": 204, "symmetry": "B1g", "relative_intensity": null, "raman_active": true, "kinetic_energy": "P 77%, Al 19%", "motion": "bends Al₂P₆ groups"}, {"frequency_cm-1": 206, "symmetry": "Ag", "relative_intensity": null, "raman_active": true, "kinetic_energy": "P 78%, Al 20%", "motion": "bends Al₂P₆ groups"}, {"frequency_cm-1": 211, "symmetry": "B2g", "relative_intensity": null, "raman_active": true, "kinetic_energy": "P 80%, Al 20%", "motion": "bends Al₂P₆ groups"}, {"frequency_cm-1": 219, "symmetry": "B1g", "relative_intensity": null, "raman_active": true, "kinetic_energy": "P 80%, Al 19%", "motion": "bends Al₂P₆ groups"}, {"frequency_cm-1": 225, "symmetry": "Ag", "relative_intensity": null, "raman_active": true, "kinetic_energy": "P 87%", "motion": "bends Al₂P₆ groups"}, {"frequency_cm-1": 231, "symmetry": "B1u (∥ c)", "relative_intensity": 0, "raman_active": false, "kinetic_energy": "P 87%", "motion": "bends Al₂P₆ groups"}, {"frequency_cm-1": 237, "symmetry": "B3g", "relative_intensity": null, "raman_active": true, "kinetic_energy": "P 85%", "motion": "bends Al₂P₆ groups"}, {"frequency_cm-1": 244, "symmetry": "B2u (∥ b)", "relative_intensity": 2, "raman_active": false, "kinetic_energy": "P 83%, Al 16%", "motion": "bends Al₂P₆ groups"}, {"frequency_cm-1": 293, "symmetry": "B3u (∥ a)", "relative_intensity": 18, "raman_active": false, "kinetic_energy": "P 99%", "motion": "stretches Al–P symmetrically"}, {"frequency_cm-1": 299, "symmetry": "Au", "relative_intensity": null, "raman_active": false, "kinetic_energy": "P 99%", "motion": "stretches Al–P symmetrically"}, {"frequency_cm-1": 322, "symmetry": "Ag", "relative_intensity": null, "raman_active": true, "kinetic_energy": "P 97%", "motion": "stretches Al–P symmetrically"}, {"frequency_cm-1": 324, "symmetry": "B3g", "relative_intensity": null, "raman_active": true, "kinetic_energy": "P 94%", "motion": "stretches Al–P symmetrically"}, {"frequency_cm-1": 328, "symmetry": "B1g", "relative_intensity": null, "raman_active": true, "kinetic_energy": "Al 68%, P 32%", "motion": "stretches Al–P antisymmetrically"}, {"frequency_cm-1": 329, "symmetry": "B2g", "relative_intensity": null, "raman_active": true, "kinetic_energy": "Al 68%, P 32%", "motion": "stretches Al–P antisymmetrically"}, {"frequency_cm-1": 337, "symmetry": "B2g", "relative_intensity": null, "raman_active": true, "kinetic_energy": "Al 67%, P 32%", "motion": "stretches Al–P antisymmetrically"}, {"frequency_cm-1": 338, "symmetry": "B1u (∥ c)", "relative_intensity": 61, "raman_active": false, "kinetic_energy": "Al 68%, P 31%", "motion": "stretches Al–P antisymmetrically"}, {"frequency_cm-1": 338, "symmetry": "B1g", "relative_intensity": null, "raman_active": true, "kinetic_energy": "Al 67%, P 32%", "motion": "stretches Al–P antisymmetrically"}, {"frequency_cm-1": 343, "symmetry": "Au", "relative_intensity": null, "raman_active": false, "kinetic_energy": "Al 69%, P 31%", "motion": "stretches Al–P"}, {"frequency_cm-1": 353, "symmetry": "B3u (∥ a)", "relative_intensity": 98, "raman_active": false, "kinetic_energy": "Al 67%, P 32%", "motion": "stretches Al–P"}, {"frequency_cm-1": 360, "symmetry": "B2u (∥ b)", "relative_intensity": 45, "raman_active": false, "kinetic_energy": "Al 60%, P 38%", "motion": "stretches Al–P antisymmetrically"}, {"frequency_cm-1": 378, "symmetry": "B3g", "relative_intensity": null, "raman_active": true, "kinetic_energy": "Al 63%, P 36%", "motion": "stretches Al–P symmetrically"}, {"frequency_cm-1": 390, "symmetry": "Ag", "relative_intensity": null, "raman_active": true, "kinetic_energy": "Al 63%, P 37%", "motion": "stretches Al–P symmetrically"}, {"frequency_cm-1": 392, "symmetry": "B1u (∥ c)", "relative_intensity": 22, "raman_active": false, "kinetic_energy": "Al 67%, P 32%", "motion": "stretches Al–P"}, {"frequency_cm-1": 403, "symmetry": "B2u (∥ b)", "relative_intensity": 15, "raman_active": false, "kinetic_energy": "Al 61%, P 38%", "motion": "stretches Al–P"}]}, "structure": {"cell": {"a": 19.324, "b": 6.753, "c": 12.98}, "sites": [["Ba", "8f", 0, 0.1619, 0.1561], ["Ba", "16g", 0.1759, 0.1831, 0.8699], ["Al", "8d", 0.4183, 0, 0], ["P", "8f", 0, 0.2032, 0.4081], ["P", "16g", 0.155, 0.1849, 0.6172]], "relaxed_in": "r²SCAN+rVV10", "starting_structure": "a measured one from the Crystallography Open Database"}, "ground_state": {"method": "r²SCAN+rVV10", "program": "dft", "energy_above_hull_meV_per_atom": 0, "magnetic_order": "none"}, "notes_on_the_results": {"notes": ["The second strongest line, at 353 cm⁻¹, is 98% as strong as the strongest, so a small error could make them change places.", "The Born charges, as means over directions and each element's atoms, are 2.66 for Ba, 2.01 for Al and −3.33 for P. A line's dipole needn't follow from the mean Born charges, since their principal values run from 2.17 to 3.18 for Ba, from 1.35 to 2.51 for Al and from −4.28 to −2.26 for P.", "The remaining notes are on the crystal's structure and ground state.", "At its size, the gap in r²SCAN+rVV10 is typically 20 to 40% too narrow, by our tests, and can be under half the real one."]}, "run_times": {"this_property": ["r²SCAN+rVV10 finite-difference Γ-point phonons with their ground state (28 atoms, 45 k-points): 7.9 min on 16 vCPUs (AMD EPYC).", "r²SCAN DFPT permittivity and Born charges with their ground state (28 atoms, 45 k-points, further k-points of its own for the field's response): 2.0 min on 16 vCPUs (AMD EPYC).", "Together these used 2.6 vCPU-hours."]}}